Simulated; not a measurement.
{"formula": "Ga0.75Mo0.25P", "space_group": "F-43m", "property": "random alloy", "of": {"alloy": "Ga1-xMoxP", "x": 0.25}, "method": {"name": "r²SCAN on a special quasirandom cell of 64 atoms, at 0 K and without the entropy of mixing", "program": "The DFT code, and icet 4.0 for the arrangement", "known_error": "We have no test on such alloys, and in our tests on eight alloys of two metals, the mixing energy missed the measured or fitted one by 17 meV per atom on average, and by 48 in Cu–Au."}, "notes": ["The cell's spins were started in the antiferromagnetic order that was found for MoP. No other start was tried, so a lower state may exist, and a real alloy's spins may be disordered. The mixing energy is taken from each end member's own lowest state, which for GaP has no moments.", "In our tests on metals, r²SCAN made strong magnets' moments 14% too large on average, and gave moments to many that have no magnetic order, which can also shift a mixing energy.", "Without a U, r²SCAN's gap in a compound with moments on an open d shell can be several times too narrow, or missing.", "The distances are means over each shared site's 4 nearest atoms."], "caution": "Some of these results are doubtful; see the notes after them.", "structure": {"cell": {"a": 5.445}, "sites": [[{"Ga": 0.75, "Mo": 0.25}, "4a", 0, 0, 0], ["P", "4c", 0.25, 0.25, 0.25]], "relaxed_in": "r²SCAN", "starting_structure": "one between the relaxed GaP and MoP, both begun in the structure of GaP, which is a measured one from the Crystallography Open Database"}, "values": {"mixing_energy_meV_per_atom": 76.1, "interaction_parameter_eV_per_shared_site": 0.811, "formation_energy_eV_per_atom": -0.285, "net_spin_moment_μB_per_atom": null, "mean_sizes_of_spin_moments_in_atomic_spheres_μB": {"Mo": 0.57}, "density_g_per_cm3": 4.41, "volume_Å3_per_atom": 20.17, "volume_above_vegards_law_percent": -0.2, "mean_nearest_neighbour_distances_Å": {"Ga–P": 2.36, "Mo–P": 2.42}}, "ground_state": {"method": "r²SCAN", "program": "dft", "energy_above_hull_meV_per_atom": 287}, "notes_on_the_results": {"notes": ["Those differ slightly, which adds to the error of any difference between the runs, and can by itself fail a check.", "The cell has no gap in r²SCAN, so HSE06 wasn't run.", "By a learned potential, MoP would distort in this structure and gain 423 meV per atom. Its energy and volume leave that out, while the alloy's cell was free to distort, so the mixing energy may be too low, and the departure from Vegard's law may be the distortion's.", "Among measured and predicted phases the hull is of GaP (F-43m) and MoP (P-6m2), and lies 211 meV per atom below the end members in this structure, from which the mixing energy is taken.", "The mixing energy takes the end members on the cell's own k-points, and would be 75.9 meV per atom with them on their usual meshes. In our tests on small cells of metals, the k-points left errors of up to 4 meV per atom in the mixing energy.", "Of its spins, 1 of the 5 on Mo ended reversed.", "The cell's net moment of 0.09 μB per atom doesn't count as a value, since it depends on how this one arrangement shares the atoms between the two directions of spin.", "Two Mo atoms in the cell lie only 2.56 Å apart, against 3.61 for the nearest two of Ga, so its values may be those of bonded pairs.", "The structure is the supercell's average, in GaP's symmetry, and the atoms lie up to 0.89 Å from its sites. A learned potential took the relaxation's first steps, and DFT finished it.", "The formation energy is relative to bcc Mo, α-Ga and black P (measured enthalpies usually start from red P or else from white P, which lies higher)."]}, "run_times": {"this_property": ["r²SCAN single point, 2 runs (2 atoms): 5 s (1,024 k-points) and 6 s (6×6×6 k-mesh, spin-polarised) on 4 vCPUs (Intel Xeon).", "r²SCAN relaxation (2 atoms, 6×6×6 k-mesh, 4 steps): 5 s on 4 vCPUs (Intel Xeon).", "r²SCAN single point with band energies, 3 runs (2 atoms, 6×6×6 k-mesh): from 4 s (bands at 69 k-points) to 5 s (bands at 13 k-points) on 4 vCPUs (Intel Xeon), summing to 13 s.", "The learned potential PET-MAD, first guess at the structure, which DFT may not use (2 atoms): 18 s on 4 vCPUs (AMD EPYC).", "r²SCAN single point, 16 runs: from 5 s (2 atoms, 11×11×11 k-mesh, light settings) to 64 s (2 atoms, 3,072 k-points) on 4 vCPUs, summing to 3.6 min.", "r²SCAN single point, 2 runs (spin-polarised): 48 s (8 atoms, 768 k-points) and 9.0 min (64 atoms, 96 k-points) on 16 vCPUs (Intel Xeon).", "r²SCAN relaxation, 10 runs: from 8 s (4 atoms, 9×9×9 k-mesh, 5 steps) to 36 s (8 atoms, 392 k-points, 8 steps) on 4 vCPUs (Intel Xeon), summing to 3.0 min.", "r²SCAN relaxation, 4 runs (8 atoms, 256 k-points, spin-polarised): from 7 s (2 steps) to 17 s (6 steps) on 16 vCPUs, summing to 49 s.", "r²SCAN relaxation, 9 runs: from 6 s (2 atoms, 13×13×13 k-mesh, 4 steps) to 44 min (64 atoms, 36 k-points, spin-polarised, 3 steps) on 16 vCPUs, summing to 57 min.", "r²SCAN single point, 2 runs (spin-polarised): 43 s (8 atoms, 675 k-points) and 45 s (4 atoms, 2,916 k-points) on 16 vCPUs (Intel Xeon).", "r²SCAN single point with band energies, 5 runs (spin-polarised): from 21 s (8 atoms, 588 k-points, bands at 149 k-points) to 27 min (64 atoms, 96 k-points, bands at 127 k-points) on 16 vCPUs, summing to 71 min.", "The learned potential PET-OMat, relaxations of the shaken end members, with the choice of their supercell (64 atoms): 78 s on 4 vCPUs (Intel Xeon).", "icet and the learned potential PET-OMat, search for a special quasirandom structure, and its relaxation to start DFT from (64 atoms): 43 s on 4 vCPUs (Intel Xeon).", "r²SCAN relaxation, unconverged (64 atoms, 36 k-points, spin-polarised, 6 steps): 51 min on 16 vCPUs (AMD EPYC).", "Together these used 52 vCPU-hours.", "Its runs, timed or not, include those on its pure end members."]}}